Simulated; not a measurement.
{"formula": "Nd10OSe14", "space_group": "I4_1/acd", "property": "relaxed structure and ground state", "method": {"name": "PBE+D3", "program": "our DFT code", "in_general": "The crystal is relaxed with density functional theory in our DFT code, a plane-wave PAW code, using PBE+D3, with spin. That is PBE, a GGA functional, with the D3(BJ) correction for dispersion forces. DFT starts from a learned potential's guess (PET-MAD or PET-OMat) where that lies near the starting structure, and from the starting structure too where the guess goes far. A few collinear magnetic orders are tried wherever a moment survives, and the relaxation keeps the starting symmetry unless such an order lowers it. All this is at 0 K, for perfectly ordered crystals, without zero-point energy, spin–orbit coupling or a Hubbard U.", "caveats": ["Holding 4f in the core can leave false steps in formation energy against La and Lu, which keep it in the valence. We haven't measured them in PBE+D3. A frozen 4f shell overstates the lanthanides' contraction. In our r²SCAN tests against measured cells, insulators' volumes were typically 2% too large with Pr or Nd and 1 to 2% too small with Dy to Tm, against 0.5% too large with Y, La or Lu.", "Our PAW files hold the 4f electrons of Nd in the core, as those of a trivalent ion, so its 4f moments and levels are left out unless a method treats that shell by name."]}, "notes": ["Nd is calculated as trivalent, with its 4f electrons held in the core, so their moment and levels are left out. Its PAW file is pslibrary's, regenerated by Quantum ESPRESSO 7.5's atomic code with an added f projector that was set by agreement with VASP.", "Holding 4f in the core can leave false steps in formation energy against La and Lu, which keep it in the valence. We haven't measured them in PBE+D3. A frozen 4f shell overstates the lanthanides' contraction. In our r²SCAN tests against measured cells, insulators' volumes were typically 2% too large with Pr or Nd and 1 to 2% too small with Dy to Tm, against 0.5% too large with Y, La or Lu."], "values": {"volume_Å3_per_atom": 24.94, "density_g_per_cm3": 6.83, "formation_energy_eV_per_atom": -2.044, "band_gap_eV": 1.38, "least_direct_gap_eV": 1.41, "magnetic_order_without_4f_moments": "none"}, "structure": {"origin_choice": 2, "cell": {"a": 15.565, "c": 20.586}, "sites": [["Nd", "16f", 0.1324, 0.3824, 0.125], ["Nd", "32g", 0.0039, 0.1209, 0.8095], ["Nd", "32g", 0.1308, 0.0263, 0.0475], ["O", "8a", 0, 0.25, 0.375], ["Se", "16e", 0.3562, 0, 0.25], ["Se", "32g", 0.0214, 0.119, 0.5023], ["Se", "32g", 0.0393, 0.0705, 0.1716], ["Se", "32g", 0.1573, 0.07, 0.9075]], "relaxed_in": "PBE+D3", "starting_structure": "a measured one from the Crystallography Open Database", "before_relaxation": {"space_group": "I4_1/acd", "origin_choice": 2, "cell": {"a": 15.598, "c": 20.629}, "sites": [["Nd", "16f", 0.1338, 0.3838, 0.125], ["Nd", "32g", 0.0046, 0.1208, 0.8093], ["Nd", "32g", 0.1296, 0.0269, 0.0474], ["O", "8a", 0, 0.25, 0.375], ["Se", "16e", 0.354, 0, 0.25], ["Se", "32g", 0.0225, 0.1188, 0.5024], ["Se", "32g", 0.0388, 0.0706, 0.1716], ["Se", "32g", 0.157, 0.0711, 0.9073]]}}, "measured": ["The calculation began from the structure of COD 1508489 (Weber et al., Crystals, 2012, doi:10.3390/cryst2031136)."], "notes_on_the_results": {"notes": ["Relaxed Nd₁₀OSe₁₄: space group I4_1/acd, 100 atoms in the primitive cell, 24.94 Å³ per atom, 6.83 g/cm³", "Neighbours: Nd1 has 8 Se at 2.93 to 3.16 Å. Nd2 has 1 O at 2.42 Å and 7 Se at 2.89 to 3.39 Å [1 more Se at 3.99 Å]. Nd3 has 8 Se (7 at 2.93 to 3.03 and 1 at 3.49 Å) and 1 Nd at 3.79 Å. O has 4 Nd at 2.42 Å. Se1 has 6 Nd (2 at 2.94, 2 at 3.13 and 2 at 3.16 Å). Se2 has 5 Nd at 2.89 to 3.39 Å. Se3 has 5 Nd at 2.93 to 3.08 Å. Se4 has 6 Nd at 2.97 to 3.49 Å.", "Formation energy: −2.044 eV per atom, from double hcp Nd (space group P6_3/mmc), O₂ molecules and trigonal Se (space group P3_121).", "Magnetism: no moments survive from a start with parallel spins. Nd's 4f moment is left out, since its 4f electrons are held in the core.", "Band gap (PBE+D3): 1.38 eV, indirect, from Γ to a point near k = (0, 0, 0.33). At their nearest, the two edges' k-points lie 0.10 Å⁻¹ apart. The least direct gap is 1.41 eV, at Γ. Here k is in the reciprocal axes of the conventional cell."]}, "run_times": {"this_calculation": ["The learned potential PET-OMat, first guess at the structure, which DFT may not use (100 atoms): 11 s on 4 vCPUs (AMD EPYC).", "Our DFT code, PBE+D3 single point, 2 runs (100 atoms): 91 s (16 k-points) and 2.5 min (4 k-points, spin-polarised) on 16 vCPUs (AMD EPYC).", "Our DFT code, PBE+D3 relaxation (100 atoms, 4 k-points, 6 steps): 12 min on 16 vCPUs (Intel Xeon).", "Our DFT code, PBE+D3 single point with band energies, 2 runs (100 atoms, 4 k-points): 4.6 min (bands at 14 k-points) and 7.5 min (bands at 25 k-points) on 16 vCPUs (AMD EPYC).", "s-dftd3, D3 dispersion energies at several volumes (100 atoms): 1 s on 4 vCPUs (AMD EPYC).", "Together these used 7.6 vCPU-hours."]}}